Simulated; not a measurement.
{"formula": "AcRe2O8Br", "space_group": "C2/m", "property": "band gap", "method": {"name": "HSE06, without phonons or spin–orbit coupling, but for the values that name the coupling", "program": "dft", "known_error": "In our tests on 25 oxides of early transition metals to which it gave 2 to 4 eV, HSE06 missed the measured gap, mostly an edge of absorption, by 0.4 eV on average, and was usually too wide."}, "notes": ["HSE06's band edges were sought on its k-mesh, at points where the ground state's bands lie at or near their edges, and where its own levels pointed to a narrower gap. So a place that symmetry doesn't fix is usually taken from those bands, and is only rough.", "The change that spin–orbit coupling makes to the gap is from HSE06 made self-consistent with it.", "Coordinates of k are in the reciprocal axes of the conventional cell."], "structure": {"cell": {"a": 12.354, "b": 7.078, "c": 6.16, "beta": 94.33}, "sites": [["Ac", "2a", 0, 0, 0], ["Re", "4i", 0.3244, 0, 0.7763], ["O", "4i", 0.1997, 0, 0.8882], ["O", "4i", 0.3051, 0, 0.4999], ["O", "8j", 0.1029, 0.3003, 0.1383], ["Br", "2c", 0, 0, 0.5]], "relaxed_in": "r²SCAN", "starting_structure": "a calculated one from the Alexandria database"}, "values": {"band_gap_eV": 3.85, "gap_type": "indirect", "valence_top_at": "near k = (1, 0.31, 0)", "conduction_bottom_at": "Γ", "least_direct_gap_eV": 3.89, "least_direct_gap_at": "Γ", "band_gap_with_spin_orbit_eV": 3.64, "least_direct_gap_with_spin_orbit_eV": 3.68}, "ground_state": {"method": "r²SCAN", "program": "dft", "energy_above_hull_meV_per_atom": 20, "band_gap_eV": 3.09, "band_gap_with_spin_orbit_eV": 2.89, "magnetic_order": "none"}, "run_times": {"this_property": ["HSE06 single point with band energies, 2 runs (12 atoms): 13 s (18 k-points, bands at 1 k-point) and 40 s (24 k-points, bands at 7 k-points) on 16 vCPUs (Intel Xeon).", "HSE06+SOC single point with band energies (12 atoms, 18 k-points, bands at 1 k-point): 6.0 min on 32 vCPUs (Intel Xeon).", "Together these used 3.4 vCPU-hours."]}}